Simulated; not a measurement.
{"formula": "Y2RhAuGa4", "space_group": "Amm2", "property": "orbital make-up of the electronic states", "method": {"name": "r²SCAN, with Löwdin's projections of the states", "program": "our DFT code", "known_error": "In our tests on 61 crystals, our DFT code and VASP agreed within 0.05 eV on a centre and 1 point on a share nine times in ten, but another choice of orbitals often changes a share by 10 to 60% of itself, and typically moves a centre by 0.1 eV, or by 0.3 for an early metal's d and 0.7 for a metal's p."}, "notes": ["Our DFT code projects the states on free atoms' orbitals, made orthogonal by Löwdin's method, and our own script averages over energy, so counts and shares are approximate.", "A shell's centre is the mean energy of the middle 80% of its filled states, over all its element's atoms, and its marks are the means around their 10% and 90% points. Its count includes its share of the bonds, so a formally empty shell has one too.", "Energies are from the Fermi level, and states are counted down to −12 eV, or −17 for Y 4d, Ga 4s and Ga 4p. A shell may have gaps between its marks, so its centre is a mean and needn't be a level. Weight in a distant band can pull a mark far out, and the centre too.", "Densities of states are of both spins, and are converged to about 5%, except beside narrow peaks and in dips. Those at the Fermi level are averaged over about 0.1 eV, so beside a steep edge they take in its tail.", "The rest of the states lies in shells that aren't named, such as most elements' outer s, or in no orbital, as between the atoms. Most metals' empty p shells aren't projected on, so their neighbours' counts and shares take in part of that weight.", "The d shell of Y is wide enough to take in part of the neighbours' states, so its weight in the filled states and at the Fermi level can be too high.", "These states are calculated without spin–orbit coupling, which would split Au 5d."], "values": {"filled_shells": {"Y 4d": {"electrons_per_atom": 2.1, "centre_eV": -2.57, "lower_mark_eV": -7.1, "upper_mark_eV": -0.3}, "Rh 4d": {"electrons_per_atom": 8.4, "centre_eV": -2.35, "lower_mark_eV": -3.8, "upper_mark_eV": -1.0}, "Au 5d": {"electrons_per_atom": 9.4, "centre_eV": -5.54, "lower_mark_eV": -6.7, "upper_mark_eV": -4.0}, "Ga 4s": {"electrons_per_atom": 1.1, "centre_eV": -6.74, "lower_mark_eV": -9.2, "upper_mark_eV": -2.3}, "Ga 4p": {"electrons_per_atom": 2.3, "centre_eV": -3.04, "lower_mark_eV": -7.2, "upper_mark_eV": -0.6}}, "states_at_the_fermi_level_per_eV_per_atom": 0.37, "mean_states_per_eV_per_atom_in_ranges_from_the_fermi_level": {"−1.5 to 0 eV": 0.58, "−0.3 to 0 eV": 0.46, "0 to 0.3 eV": 0.3, "0 to 1.5 eV": 0.31}, "shares_at_the_fermi_level_percent": {"Y 4d": 40, "Ga 4p": 34, "Rh 4d": 14, "Ga 4s": 3, "Au 5d": 3, "the rest": 6}, "states_at_the_fermi_level_per_eV_per_atom_of_its_element": {"Y 4d": 0.6, "Rh 4d": 0.4, "Au 5d": 0.076, "Ga 4s": 0.026, "Ga 4p": 0.25}}, "structure": {"cell": {"a": 6.661, "b": 4.382, "c": 10.156}, "sites": [["Y", "2a", 0, 0, 0], ["Y", "2b", 0.5, 0, 0.172], ["Rh", "2a", 0, 0, 0.2868], ["Au", "2b", 0.5, 0, 0.8808], ["Ga", "4c", 0.1905, 0, 0.7122], ["Ga", "4c", 0.2977, 0, 0.4543]], "relaxed_in": "r²SCAN", "starting_structure": "a calculated one from the Open Quantum Materials Database"}, "ground_state": {"method": "r²SCAN", "program": "our DFT code", "energy_above_hull_meV_per_atom": 44, "magnetic_order": "none"}, "notes_on_the_results": {"notes": ["Within 1.5 eV of the Fermi level the density of states, per eV and atom and averaged over about 0.1 eV, is highest (0.72) at −1.20 eV. Within 1.5 eV of the Fermi level it is lowest (0.18) at +0.65 eV."]}, "run_times": {"this_property": ["Our DFT code, r²SCAN single point with density of states (8 atoms, 486 k-points, 2,560-point k-mesh for the density of states): 44 s on 16 vCPUs (AMD EPYC)."]}}